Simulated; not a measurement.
{"formula": "Na2IrO3", "space_group": "C2/m", "property": "the phonon spectrum, its stability, and the vibrational entropy and zero-point energy", "method": {"name": "harmonic phonons, starting from the crystal as relaxed in r²SCAN", "program": "dft", "settings": {"functional": "PBEsol"}, "run_in": "PBEsol", "as_run": ["The crystal was first relaxed again in that method, from 11.26 to 11.28 Å³ per atom. Its largest moment there is 0.43 μB, where r²SCAN gave 0.45."], "by_quantity": ["standard entropy: PBEsol, harmonic, at 298 K, on the crystal relaxed again in that", "heat capacity: PBEsol, harmonic, at constant volume, at 298 K, on the crystal relaxed again in that", "highest phonon at Γ without LO–TO splitting: PBEsol, harmonic, on the crystal relaxed again in that"], "in_general": "Force constants come from frozen waves, after relaxing the crystal again if the functional is another, and the LO–TO splitting from Born charges. Anharmonicity is left out, so a structure that heat keeps stable can have imaginary modes. Soft modes depend strongly on the cell, and therefore on the functional. Nine in ten simple crystals' entropies lie within 6% of measured ones (76 tests; CRC Handbook; Robie and Hemingway, 1995). The DFT code gives the forces and Born charges. Our own scripts find the force constants and frequencies at the calculated wavevectors. phonopy interpolates between them, and the scripts sum over its modes.", "caveats": ["The ground state's runs didn't search the filling of the open d or f shell, so a state of lower energy, perhaps with a gap, may have been missed."]}, "notes": ["Dispersion: every mode's frequency in cm⁻¹ along three lines from Γ, in the reciprocal axes of the conventional cell, up to the wave that doubles the primitive cell. A point with * is interpolated."], "structure": {"cell": {"a": 5.471, "b": 9.458, "c": 5.545, "beta": 109.6}, "sites": [["Na", "2a", 0, 0, 0], ["Na", "2d", 0, 0.5, 0.5], ["Na", "4g", 0, 0.3404, 0], ["Ir", "4h", 0, 0.167, 0.5], ["O", "4i", 0.2025, 0, 0.707], ["O", "8j", 0.2456, 0.1848, 0.2948]], "relaxed_in": "r²SCAN", "starting_structure": "a calculated one from the Materials Project"}, "values": {"has_no_imaginary_phonon_by_PBEsol": true, "lowest_optical_phonon_at_Γ_(negative_if_imaginary)_by_PBEsol_in_cm⁻¹": 114, "highest_phonon_at_Γ_without_the_LO_shift_by_PBEsol_in_cm⁻¹": 541, "lowest_phonon_among_the_waves_that_double_the_cell_(negative_if_imaginary)_by_PBEsol_in_cm⁻¹": 54, "most_imaginary_phonon_(negative_or_0_if_there_is_none)_by_PBEsol_in_cm⁻¹": 0, "top_of_the_phonon_spectrum_by_PBEsol_in_cm⁻¹": 553, "mean_phonon_frequency_by_PBEsol_in_cm⁻¹": 307, "ratio_of_the_lowest_phonon_gap's_upper_edge_to_its_lower_(1_if_there_is_no_gap)_by_PBEsol": 1.14, "zero-point_energy_by_PBEsol_in_meV_per_atom": 57.0, "vibrational_entropy_at_298_K_by_PBEsol_in_J/(K·mol_of_atoms)": 21.3, "harmonic_heat_capacity_at_298_K_by_PBEsol_in_J/(K·mol_of_atoms)": 20.4}, "notes_on_the_results": {"notes": ["Harmonic phonons with PBEsol, by frozen waves at 6 distinct wavevectors, interpolated by phonopy from a superlattice that is at least 10 Å across. The crystal was first relaxed again in that method, from 11.26 to 11.28 Å³ per atom. Its largest moment there is 0.43 μB, where r²SCAN gave 0.45. The electrons are smeared by 0.15 eV, which weakens any anomaly that comes from the Fermi surface.", "Structure in PBEsol: {\"group\": \"C2/m\", \"cell\": {\"a\": 5.472, \"b\": 9.445, \"c\": 5.558, \"beta\": 109.53}, \"sites\": [[\"Na\", \"2a\", 0, 0, 0], [\"Na\", \"2d\", 0, 0.5, 0.5], [\"Na\", \"4g\", 0, 0.34, 0], [\"Ir\", \"4h\", 0, 0.1671, 0.5], [\"O\", \"4i\", 0.2015, 0, 0.7056], [\"O\", \"8j\", 0.2458, 0.1853, 0.2965]]} Neighbours: Na1 has 6 O (2 at 2.26 and 4 at 2.47 Å) [NaO₆ octahedron, angles 79 to 101°]. Na2 has 6 O at 2.29 Å [NaO₆ octahedron, angles 80 to 100°]. Na3 has 6 O (2 at 2.28, 2 at 2.42 and 2 at 2.50 Å) [NaO₆ octahedron, angles 78 to 103°]. Ir has 6 O (4 at 2.03 and 2 at 2.04 Å) [IrO₆ octahedron, angles 78 to 95°]. O1 has 2 Ir at 2.04 Å (101° apart) and 4 Na (1 at 2.26, 1 at 2.29 and 2 at 2.42 Å). O2 has 2 Ir at 2.03 Å (102° apart) and 4 Na at 2.28 to 2.50 Å. The shortest Na–Na distance is 3.02 Å, Na–Ir 3.14 Å and Ir–Ir 3.15 Å.", "Stability: no mode is imaginary at the wavevectors that were calculated, and the interpolation finds none between them, though it can miss a weak instability to a uniform strain.", "At Γ the optical modes are at 114, 143, 144, 153, 169, 191, 194, 197, 203, 218, 228, 240, 259, 259, 272, 353, 357, 361, 385, 387, 388, 400, 408, 437, 440, 456, 478, 480 (×2), 488, 514, 519 and 541 cm⁻¹. The whole spectrum's top is 553 cm⁻¹.", "On the zone's boundary, where a wave doubles the cell, the lowest mode at each point is 54 cm⁻¹ at q = (0, 0, 1/2), 74 cm⁻¹ at q = (1, 0, 0) ≡ (0, 1, 0), 78 cm⁻¹ at q = (1/2, 1/2, 0), 80 cm⁻¹ at q = (1, 0, 1/2) ≡ (0, 1, 1/2) and 81 cm⁻¹ at q = (1/2, 1/2, 1/2). The softest has 80% of its kinetic energy on Ir and 16% on O, and moves the atoms mostly along b. Here q is in the reciprocal axes of the conventional cell. After ≡ comes the shortest equivalent wavevector.", "Branches, with each element's share of their kinetic energy: 18 from 0 to 287 cm⁻¹ (60% Na, 29% Ir, 11% O); 18 from 328 to 553 cm⁻¹ (89% O). The gap between them is 41 cm⁻¹ wide, and the frequency of its upper edge is 1.14 times that of its lower edge.", "The mean frequency is 307 cm⁻¹. By element it is 214 for Na, 173 for Ir and 413 for O. At 298 K the root-mean-square displacement along one axis, averaged over all directions, is 0.105 Å for Na, 0.063 Å for Ir and 0.082 Å for O.", "The zero-point energy is 57.0 meV per atom, and the vibrational free energy, with it, is 27 meV per atom at 298 K, −66 at 600 K and −246 at 1000 K. At 298 K the entropy is 21.3 and the heat capacity at constant volume 20.4 J/(K·mol of atoms), which is 82% of 3R. These leave out anharmonicity, thermal expansion, the electrons' part and the spins' part.", "Along (ζ, 0, 0), ζ = 0: 0 (×3), 114, 143, 144, 153, 169, 191, 194, 197, 203, 218, 228, 240, 259, 259, 272, 353, 357, 361, 385, 387, 388, 400, 408, 437, 440, 456, 478, 480 (×2), 488, 514, 519, 541; ζ = 1/2*: 87, 88, 114, 122, 126, 144, 146, 156, 163, 173, 201, 205, 215, 222, 227, 247, 257, 266, 346, 353, 361, 365, 378, 413, 422, 434, 444, 446, 456, 468, 480, 483, 502, 508, 520, 525; ζ = 1: 74, 95, 106, 126, 130, 143, 147, 151, 152, 173, 196, 199, 213, 216, 239, 247, 252, 286, 330, 344, 354, 386, 391, 405, 421, 424, 440, 450, 462, 471, 486, 491, 496, 516, 516, 517.", "Along (0, ζ, 0), ζ = 0: as above; ζ = 1/2*: 38, 51, 85, 118, 142, 146, 152, 153, 179, 183, 194, 206, 210, 217, 238, 254, 264, 276, 338, 347, 359, 385, 391, 398, 412, 414, 452, 456, 459, 460, 469, 481, 503, 513, 517, 533; ζ = 1: 74, 95, 106, 126, 130, 143, 147, 151, 152, 173, 196, 199, 213, 216, 239, 247, 252, 286, 330, 344, 354, 386, 391, 405, 421, 424, 440, 450, 462, 471, 486, 491, 496, 516, 516, 517.", "Along (0, 0, ζ), ζ = 0: as above; ζ = 1/4*: 37, 37, 65, 113, 138, 154, 156, 168, 190, 193, 201, 204, 219, 224, 235, 248, 257, 267, 349, 357, 364, 387, 388, 390, 399, 408, 435, 440, 456, 474, 480, 483, 488, 514, 521, 547; ζ = 1/2: 54, 55, 94, 111, 132, 156, 164, 177, 190, 191, 205, 212, 213, 215, 219, 245, 255, 258, 347, 358, 372, 381, 389, 398, 399, 405, 433, 436, 459, 473, 482, 484, 487, 514, 522, 553."]}, "run_times": {"this_calculation": ["PBEsol single point (24 atoms, 45 k-points, spin-polarised): 10 s on 4 vCPUs (AMD EPYC).", "PBEsol single point, 100 runs (spin-polarised): from 14 s (24 atoms, 384 k-points) to 2.8 min (48 atoms, 192 k-points) on 16 vCPUs, summing to 2.0 h.", "PBEsol relaxation (24 atoms, 144 k-points, spin-polarised, 5 steps): 11 s on 16 vCPUs (AMD EPYC).", "phonopy, phonon spectrum and thermal properties from given force constants (12 atoms): 2 s on 4 vCPUs (AMD EPYC).", "phonopy, phonon dispersion from given force constants (12 atoms): 2 s on 4 vCPUs (AMD EPYC).", "Together these used 32 vCPU-hours."]}}